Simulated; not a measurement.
{"formula": "CoRuF6", "space_group": "R-3", "property": "band gap and magnetic moments under pressure", "method": {"name": "r²SCAN+U (U = 2.3 eV on Co), from cells of slightly less and more volume with the shape and atoms relaxed, at 0 K", "program": "dft", "known_error": "In our tests of r²SCAN on nine mostly stiff crystals without moments, the gap's dE/d ln V was on average 1.0 eV from the measured one and its dE/dP 7 meV per GPa, though a soft crystal's error per GPa can be many times that, and those tests say nothing of a magnet's slopes."}, "notes": ["The remaining notes are on the crystal's structure and ground state.", "r²SCAN+U can choose the wrong magnetic order, or give one to a crystal that really has none."], "caution": "Some of these results are doubtful; see the notes after them.", "structure": {"cell": {"a": 5.019, "c": 13.707}, "sites": [["Co", "3a", 0, 0, 0], ["Ru", "3b", 0, 0, 0.5], ["F", "18f", 0.0125, 0.3645, 0.2487]], "relaxed_in": "r²SCAN+U (U = 2.3 eV on Co)", "starting_structure": "a calculated one, made by putting other elements into a structure from the Materials Project or the Crystallography Open Database and relaxing it with the learned potential PET-OMat"}, "values": {"gap_slope_with_pressure_meV_per_GPa": -7.1, "gap_slope_with_log_volume_eV": 0.23, "least_direct_gap_slope_with_log_volume_eV": 0.18, "log_moment_slope_with_log_volume": 0.06, "hydrostatic_bulk_modulus_GPa": 32.4}, "ground_state": {"method": "r²SCAN+U", "program": "dft", "energy_above_hull_meV_per_atom": 0, "band_gap_eV": 0.66, "magnetic_order": "antiferromagnetic"}, "notes_on_the_results": {"notes": ["With 2% less and more volume (steps of 0.02 in ln V), and the shape and atoms relaxed, in the same magnetic order, the pressure changes by +0.71 and −0.59 GPa, which is a bulk modulus of 32.4 GPa. Each 1% of volume changes a by 0.51% and c by −0.01%.", "The r²SCAN+U gap changes by −5 meV when squeezed and by +5 meV when stretched, so dE/d ln V is 0.23 eV and dE/dP is −7.1 meV per GPa.", "The least direct gap changes by −4 meV when squeezed and by +4 meV when stretched, so its dE/d ln V is 0.18 eV and its dE/dP is −5.7 meV per GPa.", "The integral of the spin density's size, which is 0.61 μB per atom, changes by −0.12% when squeezed and by +0.11% when stretched, so d ln m/d ln V is 0.06.", "A slope of under 1 eV in the volume is within the method's error, so even its sign is unsure.", "The remaining notes are on the crystal's structure and ground state.", "In its magnetic order, a distortion strains the crystal by up to 0.5% and shifts atoms by up to 0.03 Å, which is averaged out in the structure that is given.", "The crystal has moments on Ru, which has no U, and in our tests on such compounds the gap in r²SCAN+U was typically a third of HSE06's.", "The ground state leaves out spin–orbit coupling, which is strong on Ru, and can change or remove the moments, and with them the order and any gap."]}, "run_times": {"this_property": ["r²SCAN+U relaxation in a fixed cell, 11 runs (16 atoms, 200 k-points, spin-polarised): from 29 s (1 step) to 86 s (7 steps) on 16 vCPUs (AMD EPYC), summing to 12 min.", "r²SCAN+U single point with band energies, 3 runs (16 atoms, 200 k-points, spin-polarised): from 24 s to 35 s (both of those: bands at 74 k-points) on 16 vCPUs (AMD EPYC), summing to 86 s.", "Together these used 3.6 vCPU-hours."]}}